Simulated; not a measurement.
{"material": "amorphous Al₆₅Si₃₅ oxide", "family": "amorphous high-κ oxides", "design": {"base": "Al", "second": "Si", "second_percent": 35, "third": null, "third_percent": 0, "fourth": null, "fourth_percent": 0, "nitrogen": 0}, "nominal_atomic_percent": {"Al": 24.3, "O": 62.62, "Si": 13.08}, "method": "One cell of this glass, which learned potentials quenched from the melt and DFT then relaxed. One cell's values scatter about the glass's. Springs kept the hot anions from pairing. So fast a quench leaves more disorder than a real glass has, and the composition may really crystallise or unmix. VASP then calculated the cells in r²SCAN+rVV10 at one k-point, without spin. A cell counts as relaxed if no force is over 0.15 eV/Å. A learned potential proposes how the ions follow a strain or a field, and directions in which it slides are pinned. That can leave one cell's modulus a fifth too high. The moduli are Voigt's averages, an upper bound. Neighbours are counted within 1.32 times the cation's usual distance to its three nearest anions, and their means are over the cations. The mean bond length averages each kind of bond's median. The formation energy is from the elements' crystals and molecules, whose runs had their own cutoff and k-meshes, with no correction. The electrons' responses are plain r²SCAN's. The spectrum is of independent electrons on a finer mesh, with the empty bands raised by HSE06's shift. Tauc's line is fitted where α is 30,000 to 200,000 per cm, and no gap is given where it ends well below the cells' lowest transitions. The index is at 633 nm, from ε∞ in a finite field, with that spectrum's dispersion.", "check_against_measurements": {"summary": "Against measurements on dense films and bulk glasses of oxides and oxynitrides, this method's mean error, and its root-mean-square error in a change, were: density 1% low and 5% (45 cases); Young's modulus 18% low and 21% (29 cases); index 1% high and 3% (34 cases); dielectric constant κ 3% low and 37% (76 cases); Tauc gap 13% low and 23% (31 cases, and 1 with no value). Over amorphous materials of all sorts, they were 1% high and 2% for 50 bond lengths, and 1% high and 13% for 53 coordination numbers. No formation energy or thermal conductivity was compared.", "properties": {"density": {"bar": "met", "least_change_taken_as_resolved": "12%"}, "Young's modulus": {"bar": "missed, with an error in a change of 21% (23% among films), against a bar of 11% and 64% for predicting no change", "least_change_taken_as_resolved": "26%"}, "refractive index": {"bar": "missed, with an error in a change of 4.1% among films, against a bar of 3.5% and 19% for predicting no change", "least_change_taken_as_resolved": "7%"}, "dielectric constant κ": {"bar": "missed, with an error in a change of 37% (45% among films), against a bar of 15% and 90% for predicting no change", "least_change_taken_as_resolved": "57%"}, "Tauc gap": {"bar": "missed, with an error in a change of 23%, against a bar of 9% and 39% for predicting no change", "least_change_taken_as_resolved": "26%"}, "mean bond length": {"bar": "missed, with an error in a change of 2.7% among films, against a bar of 2% and 22% for predicting no change", "least_change_taken_as_resolved": "4%"}, "mean coordination number": {"bar": "missed, with an error in a change of 13% (15% among films), against a bar of 10% and 69% for predicting no change", "least_change_taken_as_resolved": "17%"}}}, "atoms_in_the_cell": {"Al": 24, "O": 62, "Si": 13}, "density_g_per_cm3": 2.864, "youngs_modulus_gpa": 119.481, "mean_coordination": 4.297, "mean_bond_length_angstrom": 1.748, "formation_energy_ev_per_atom": -3.1, "static_dielectric_constant": 6.977, "refractive_index": 1.61, "tauc_gap_ev": 5.973, "bulk_modulus_gpa": 89.214, "shear_modulus_gpa": 46.79, "electronic_dielectric_constant": 2.559, "hse06_gap_between_levels_at_gamma_ev": 5.667, "failures": [], "structure_from_the_learned_potential": {"cubic_cell_side_angstrom": 10.523, "positions_angstrom": {"Al": [[5.066, 0.255, 2.759], [7.962, 7.282, 8.959], [10.5, 6.026, 3.708], [8.741, 1.448, 3.718], [5.477, 1.44, 7.893], [3.011, 8.036, 1.006], [9.858, 5.957, 6.683], [1.887, 10.205, 2.821], [5.789, 6.46, 0.372], [4.776, 5.294, 4.236], [9.444, 10.031, 8.73], [2.006, 9.44, 9.472], [6.712, 9.625, 7.385], [8.379, 7.602, 2.049], [5.295, 3.116, 0.144], [1.158, 8.598, 6.877], [7.659, 4.536, 0.659], [2.948, 2.028, 1.366], [7.77, 7.075, 5.5], [8.422, 1.75, 6.77], [0.421, 3.418, 1.857], [3.121, 5.07, 1.591], [10.347, 5.711, 0.623], [0.529, 7.148, 9.111]], "O": [[10.455, 2.841, 9.121], [6.351, 7.421, 9.599], [2.165, 3.461, 7.991], [7.362, 8.821, 5.847], [3.575, 9.414, 10.492], [0.74, 5.341, 9.412], [7.825, 2.889, 3.732], [0.348, 8.979, 8.694], [5.386, 1.907, 3.141], [2.634, 8.528, 2.748], [5.716, 10.099, 1.251], [8.358, 6.676, 7.292], [3.32, 0.531, 2.327], [6.82, 2.986, 1.275], [5.814, 4.787, 0.067], [2.659, 8.876, 7.891], [0.441, 4.292, 3.683], [2.312, 3.189, 5.382], [6.262, 6.205, 5.51], [1.113, 0.314, 4.177], [4.224, 6.858, 7.194], [9.477, 6.961, 9.981], [2.739, 8.479, 5.582], [5.858, 4.546, 3.135], [0.658, 6.973, 7.294], [0.028, 9.561, 6.058], [1.428, 6.778, 4.253], [4.418, 4.618, 5.814], [9.479, 0.876, 7.772], [1.221, 2.243, 0.641], [3.736, 3.586, 0.965], [10.426, 4.397, 7.034], [9.659, 1.301, 2.233], [4.314, 1.489, 0.128], [6.013, 5.113, 7.934], [1.883, 2.643, 2.773], [9.345, 6.287, 5.019], [5.593, 0.013, 9.009], [7.609, 7.871, 3.658], [1.716, 0.622, 9.317], [4.204, 6.938, 4.039], [8.081, 4.546, 9.451], [9.581, 1.498, 5.31], [4.013, 1.834, 7.102], [5.075, 9.332, 6.843], [8.803, 9.217, 1.447], [7.37, 6.321, 1.3], [9.911, 6.682, 2.185], [9.791, 0.505, 10.289], [0.843, 9.97, 1.462], [1.737, 7.769, 10.337], [4.032, 6.589, 1.085], [6.047, 2.756, 8.99], [8.025, 9.061, 8.495], [1.476, 1.203, 6.629], [6.871, 0.835, 6.937], [1.37, 5.045, 1.365], [7.789, 3.322, 7.087], [9.457, 4.233, 1.165], [5.451, 9.592, 3.968], [7.855, 0.005, 3.832], [3.165, 4.742, 3.38]], "Si": [[7.064, 3.966, 8.356], [0.552, 1.564, 9.842], [9.821, 10.441, 1.363], [5.233, 5.678, 6.678], [4.893, 10.47, 10.464], [2.785, 7.594, 4.151], [1.997, 3.742, 3.954], [6.991, 9.291, 4.285], [6.458, 3.073, 2.916], [0.696, 4.056, 8.375], [2.565, 2.416, 6.792], [0.413, 0.536, 5.604], [3.854, 8.38, 6.876]]}}, "structure_relaxed_by_dft": {"cubic_cell_side_angstrom": 10.515, "positions_angstrom": {"Al": [[5.06, 0.256, 2.761], [7.954, 7.281, 8.96], [10.483, 6.014, 3.704], [8.739, 1.46, 3.718], [5.479, 1.442, 7.884], [3.011, 8.026, 1.002], [9.843, 5.95, 6.68], [1.887, 10.199, 2.818], [5.779, 6.452, 0.374], [4.772, 5.295, 4.226], [9.436, 10.026, 8.724], [2.01, 9.432, 9.462], [6.706, 9.62, 7.389], [8.373, 7.598, 2.048], [5.292, 3.109, 0.145], [1.151, 8.598, 6.875], [7.654, 4.53, 0.665], [2.941, 2.025, 1.356], [7.766, 7.072, 5.493], [8.421, 1.756, 6.761], [0.412, 3.405, 1.857], [3.118, 5.064, 1.588], [10.341, 5.708, 0.626], [0.528, 7.151, 9.102]], "O": [[10.442, 2.844, 9.116], [6.336, 7.411, 9.586], [2.171, 3.454, 7.996], [7.36, 8.818, 5.852], [3.58, 9.401, 10.482], [0.73, 5.344, 9.404], [7.816, 2.897, 3.741], [0.348, 8.979, 8.684], [5.381, 1.903, 3.153], [2.627, 8.52, 2.738], [5.724, 10.097, 1.254], [8.347, 6.673, 7.292], [3.319, 0.529, 2.317], [6.818, 2.971, 1.275], [5.816, 4.78, 0.074], [2.655, 8.866, 7.887], [0.434, 4.28, 3.675], [2.302, 3.186, 5.384], [6.252, 6.206, 5.506], [1.111, 0.313, 4.172], [4.202, 6.841, 7.184], [9.469, 6.96, 9.975], [2.729, 8.472, 5.574], [5.847, 4.546, 3.12], [0.652, 6.968, 7.286], [0.015, 9.549, 6.048], [1.421, 6.768, 4.242], [4.413, 4.608, 5.798], [9.475, 0.88, 7.766], [1.222, 2.24, 0.638], [3.738, 3.579, 0.967], [10.428, 4.392, 7.02], [9.652, 1.314, 2.228], [4.313, 1.484, 0.122], [5.997, 5.1, 7.928], [1.888, 2.635, 2.77], [9.33, 6.275, 5.016], [5.602, 0.011, 8.995], [7.613, 7.87, 3.659], [1.726, 0.623, 9.308], [4.199, 6.936, 4.033], [8.079, 4.55, 9.448], [9.577, 1.507, 5.308], [4.018, 1.827, 7.087], [5.074, 9.314, 6.84], [8.791, 9.213, 1.449], [7.363, 6.32, 1.301], [9.902, 6.678, 2.182], [9.785, 0.506, 10.276], [0.843, 9.967, 1.46], [1.736, 7.767, 10.325], [4.029, 6.58, 1.083], [6.05, 2.748, 8.987], [8.017, 9.059, 8.498], [1.475, 1.194, 6.631], [6.869, 0.838, 6.924], [1.368, 5.036, 1.358], [7.793, 3.329, 7.082], [9.444, 4.232, 1.169], [5.449, 9.584, 3.967], [7.861, 0.012, 3.84], [3.162, 4.738, 3.376]], "Si": [[7.061, 3.965, 8.353], [0.556, 1.563, 9.827], [9.811, 10.438, 1.36], [5.224, 5.668, 6.67], [4.896, 10.456, 10.452], [2.777, 7.588, 4.141], [1.996, 3.734, 3.952], [6.991, 9.288, 4.289], [6.45, 3.071, 2.916], [0.698, 4.057, 8.37], [2.565, 2.409, 6.792], [0.409, 0.536, 5.6], [3.845, 8.369, 6.868]]}}, "run_times": ["melt and quench on the learned potential PET-MAD-S 1.6 (with VASP's single points, to correct its pressure), 6 runs (99 atoms): 2,760 to 6,524 s each on 4 vCPUs (AMD EPYC, Intel Xeon).", "r²SCAN+rVV10 relaxation in VASP, 6 runs (99 atoms): 201 to 383 s each on 16 vCPUs (AMD EPYC, Intel Xeon).", "r²SCAN response to a field in VASP, 4 runs (99 atoms): 445 to 1,262 s each on 16 vCPUs (AMD EPYC, Intel Xeon).", "r²SCAN+rVV10 force constants in VASP, 4 runs (99 atoms): 506 to 546 s each on 16 vCPUs (AMD EPYC).", "r²SCAN+rVV10 elastic constants in VASP, 6 runs (99 atoms): 587 to 885 s each on 16 vCPUs (AMD EPYC, Intel Xeon).", "HSE06 levels in VASP, 4 runs (99 atoms): 91 to 138 s each on 16 vCPUs (AMD EPYC, Intel Xeon).", "r²SCAN optical spectrum in VASP, 4 runs (99 atoms): 332 to 677 s each on 16 vCPUs (AMD EPYC)."]}